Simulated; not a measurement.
{"formula": "MgCu4Al8", "space_group": "I4/mmm", "property": "Bader charges", "method": {"name": "r²SCAN, with Bader's analysis of the density", "program": "our DFT code", "known_error": "In our tests on over 100 crystals, our DFT code's and VASP's mean charges of an element differed by 0.01 e in the median, and by about 0.3 e at most, in perchlorates, where our DFT code's match a calculation with all the electrons."}, "notes": ["Sites are numbered by element in the order of the structure's list, and are given only where an element's atoms differ by 0.05 e or more.", "A Bader charge is not an oxidation state: in a salt it's usually smaller, and in an alloy it also counts how the atoms share the space.", "Our own script averages the atoms' charges, and gives any maximum of the density on a bond between two like atoms of a non-metal or metalloid to those atoms.", "Electrons between the atoms, as in an electride, count as an atom's unless the density has a maximum there."], "values": {"mean_charges_e": {"Mg": 1.61, "Cu": -1.59, "Al": 0.59}, "charges_of_unlike_sites_e": {"Al1": 0.56, "Al2": 0.63}, "mean_basin_volumes_Å3": {"Mg": 6.6, "Cu": 19.3, "Al": 13.5}}, "structure": {"cell": {"a": 8.721, "c": 5.041}, "sites": [["Mg", "2a", 0, 0, 0], ["Cu", "8f", 0.25, 0.25, 0.25], ["Al", "8i", 0.3469, 0, 0], ["Al", "8j", 0.2819, 0.5, 0]], "relaxed_in": "r²SCAN", "starting_structure": "a calculated one from the Alexandria database"}, "ground_state": {"method": "r²SCAN", "program": "our DFT code", "energy_above_hull_meV_per_atom": 51, "magnetic_order": "none"}, "run_times": {"this_property": ["Our DFT code, r²SCAN single point with Bader charges (13 atoms, 500 k-points): 53 s on 4 vCPUs (AMD EPYC)."]}}